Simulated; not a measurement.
{"property": "segregation of a dopant, solute or vacancy to a planar fault", "host": "Pt", "host_structure": "fcc", "fault": "intrinsic stacking fault on (1 1 1)", "guest": "Pb on a site of Pt", "series": ["Guests on sites of Pt at the intrinsic stacking fault on (1 1 1) in fcc Pt"], "definition": "A segregation energy is that of the cell with the guest at a site, less that with it at the reference, 12.6 Å from the fault's middle. A negative one means that the fault binds the guest.", "method": "r²SCAN, with plane waves and PAW, in a fixed periodic cell of 132 sites, in which the faults lie 25 Å apart and the guest 9.7 Å from its images. The learned potential PET-MAD, which knows no charge, relaxed 15 starts, with the guest or its neighbours pushed off each site. r²SCAN relaxed every atom, from each ideal site, keeping each start's symmetry. The plane waves faded out smoothly about a cutoff of 570 eV, with Gaussian smearing of 0.2 eV, and energies are taken to zero width. It was relaxed on 4×4×1 k-points, and its energy is on 7×7×2. The DFT code's search for lower electronic states ran on each final structure, on the coarser mesh, and included magnetic ones. PBEsol and RPBE repeated the main sites as single points on r²SCAN's structures, at 330 and 330 eV. The structures were scaled by 0.994 for PBEsol and 1.013 for RPBE, which brings the pure host to that functional's own volume. There is no spin–orbit coupling, and no vibration or temperature. Neighbours are listed out to 3.40 Å, or to 1.22 times the nearest one's distance if that is more.", "known_errors": "No segregation energy has been checked directly. The changes that they imply in an intrinsic fault's energy missed their check against four measured alloys of Cu and Ag, with 5 to 10% of solute: all fell, as measured, but the median error was 75% (8 mJ/m²), and the three of Cu fell too far. Wider or longer cells, or denser k-meshes, moved the energies of ten substitutional solutes in nonmagnetic elemental metals by 0.005 eV (5%) on average, and at most by 0.02. Larger cells weren't tried in compounds. A search with three times the starts and no symmetry changed one of 13 cases drawn at random, none of them an interstitial, by over 0.01 eV. That was Ni in TiN, by 0.06, which can leave its site in several directions. A metal's expansion is an estimate, corrected by the finer mesh's stress and a guessed stiffness, and can differ by 0.05 Å from its relaxed structure's.", "segregation_energy_on_the_site_nearest_the_fault's_middle_eV": {"r2SCAN": -0.255, "PBEsol": -0.249, "RPBE": -0.238}, "agreement": "The methods agree on the sign. They span 0.017, or 7% of their mean size.", "sites": [{"height_ang": -1.17, "segregation_energy_eV": {"r2SCAN": -0.255, "PBEsol": -0.249, "RPBE": -0.238}, "r2SCAN": {"without_the_guest": {"stacking": "hexagonal", "neighbours_ang": "6 Pt at 2.787, 3 Pt at 2.806, 3 Pt at 2.832", "bader_charge_e": -0.01}, "neighbours_ang": "6 Pt at 2.829, 3 Pt at 2.860, 3 Pt at 2.879", "move_off_the_site_ang": 0.05, "bader_charge_e": 0.94, "segregation_on_the_coarser_mesh_eV": -0.224}}, {"height_ang": -3.46, "segregation_energy_eV": {"r2SCAN": -0.127, "PBEsol": -0.117, "RPBE": -0.113}, "r2SCAN": {"without_the_guest": {"stacking": "cubic", "neighbours_ang": "3 Pt at 2.781, 6 Pt at 2.787, 3 Pt at 2.806", "bader_charge_e": 0.01}, "neighbours_ang": "6 Pt at 2.819, 3 Pt at 2.835, 3 Pt at 2.865", "move_off_the_site_ang": 0.06, "bader_charge_e": 0.97, "segregation_on_the_coarser_mesh_eV": -0.115}}, {"height_ang": -5.73, "segregation_energy_eV": {"r2SCAN": 0.018}, "r2SCAN": {"without_the_guest": {"stacking": "cubic", "neighbours_ang": "6 Pt at 2.783, 6 Pt at 2.787", "bader_charge_e": 0.0}, "neighbours_ang": "6 Pt at 2.817, 3 Pt at 2.827, 3 Pt at 2.833", "move_off_the_site_ang": 0.0, "bader_charge_e": 0.98, "segregation_on_the_coarser_mesh_eV": 0.001}}, {"height_ang": -10.28, "segregation_energy_eV": {"r2SCAN": 0.004}, "r2SCAN": {"without_the_guest": {"stacking": "cubic", "neighbours_ang": "12 Pt at 2.787", "bader_charge_e": 0.0}, "neighbours_ang": "6 Pt at 2.819, 6 Pt at 2.836", "move_off_the_site_ang": 0.0, "bader_charge_e": 0.97, "segregation_on_the_coarser_mesh_eV": -0.003}}, {"height_ang": -12.56, "role": "the reference", "stands_at_eV": 0.0, "r2SCAN": {"without_the_guest": {"stacking": "cubic", "neighbours_ang": "12 Pt at 2.787", "bader_charge_e": 0.0}, "neighbours_ang": "6 Pt at 2.819, 6 Pt at 2.836", "move_off_the_site_ang": 0.0, "bader_charge_e": 0.97}}], "change_in_the_fault's_energy_for_each_percent_of_those_sites_mJ_per_m2": {"about": "It's an estimate for dilute guests spread at random, with no segregation. One part sums the energies on the 6 atomic planes of Pt nearest the fault, and is uncertain by about 0.7, from the reference alone. The other is from the fault's own stress, as each per cent changes the lattice by +0.147%, taken as alike along all axes.", "r2SCAN": -11.3, "its_parts": {"from_the_sites": -17.3, "from_the_lattice": 6.0}}, "relaxation_volume_at_the_reference_from_the_cell's_pressure_r2SCAN_ang3": 6.8, "clean_fault_r2SCAN": {"energy_mJ_per_m2": 336, "expansion_along_the_normal_ang": 0.08, "volume_for_each_site_ang3": 15.36}, "perfect_crystal_r2SCAN": {"space_group": "Fm-3m (225)", "unstrained_cell_to_which_the_indices_refer": {"a_ang": 3.942, "b_ang": 3.942, "c_ang": 3.942, "alpha": 90.0, "beta": 90.0, "gamma": 90.0}, "bulk_modulus_at_fixed_shape_and_sites_GPa": 271}, "structures_r2SCAN": {"about": "The atoms are those nearest the guest, in Å from it, with z along the fault's normal.", "cell_ang": [[8.361, -4.827, 0.0], [0.0, 9.655, 0.0], [0.0, 0.0, 25.116]], "at_a_height_of_-1.17_ang": ["Pb 0.000 0.000 0.000", "Pt 1.414 2.450 -0.053", "Pt 2.829 0.000 -0.053", "Pt -1.414 -2.450 -0.053", "Pt 1.414 -2.450 -0.053", "Pt -2.829 0.000 -0.053", "Pt -1.414 2.450 -0.053", "Pt 1.439 0.831 2.328", "Pt 0.000 -1.662 2.328", "Pt -1.439 0.831 2.328", "Pt 1.408 0.813 -2.376", "Pt 0.000 -1.626 -2.376", "Pt -1.408 0.813 -2.376", "Pt -2.766 -1.597 2.282", "Pt 2.766 -1.597 2.282", "Pt 0.000 3.193 2.282", "Pt -2.786 -1.608 -2.361", "Pt 2.786 -1.608 -2.361", "Pt 0.000 3.217 -2.361", "Pt 0.000 0.000 4.597", "Pt 4.178 2.412 -0.061", "Pt 0.000 -4.825 -0.061", "Pt -4.178 2.412 -0.061", "Pt 1.391 -4.050 2.285", "Pt -2.812 3.229 2.285", "Pt 1.393 -4.027 -2.370", "Pt -2.791 3.219 -2.370", "Pt -1.392 -0.804 -4.631", "Pt 0.000 1.608 -4.631", "Pt 1.392 -0.804 -4.631"], "at_the_reference": ["Pb 0.000 0.000 0.000", "Pt 1.409 2.441 0.000", "Pt 2.819 0.000 0.000", "Pt -1.409 -2.441 0.000", "Pt 1.409 -2.441 0.000", "Pt -2.819 0.000 0.000", "Pt -1.409 2.441 0.000", "Pt 1.414 0.816 -2.319", "Pt -1.414 -0.816 2.319", "Pt 1.414 -0.816 2.319", "Pt 0.000 -1.632 -2.319", "Pt 0.000 1.632 2.319", "Pt -1.414 0.816 -2.319", "Pt 2.789 1.610 2.287", "Pt -2.789 -1.610 -2.287", "Pt 0.000 -3.220 2.287", "Pt 2.789 -1.610 -2.287", "Pt -2.789 1.610 2.287", "Pt 0.000 3.220 -2.287", "Pt 0.000 -4.827 0.000", "Pt 4.181 -2.414 0.000", "Pt 2.790 -3.222 2.290", "Pt 1.395 -4.027 -2.290", "Pt -1.395 4.027 2.290", "Pt -2.790 3.222 -2.290", "Pt 1.394 0.805 4.574", "Pt -1.394 -0.805 -4.574", "Pt 0.000 -1.610 4.574", "Pt 1.394 -0.805 -4.574", "Pt -1.394 0.805 4.574"]}, "run_times": ["r²SCAN relaxation of the perfect crystal, in the DFT code (1 atoms): 16 s on 8 vCPUs (AMD EPYC).", "r²SCAN relaxation of a fault, with single points of it and of the perfect crystal, in the DFT code (11 atoms): 445 s on 16 vCPUs (AMD EPYC).", "a search of a guest's sites and forms on the learned potential PET-MAD (132 atoms): 62 s on 16 vCPUs (AMD EPYC).", "r²SCAN runs of the wide cell without a guest, in the DFT code, 2 runs (132 atoms): 153 to 540 s each on 16 vCPUs (AMD EPYC, Intel Xeon Platinum 8488C).", "r²SCAN relaxation and single point of a guest at one site, in the DFT code, 5 runs (132 atoms): 1,563 to 2,986 s each on 16 vCPUs (AMD EPYC, AMD EPYC 9755, Intel Xeon 6975P-C).", "PBEsol search for the perfect crystal's volume, in the DFT code (1 atoms): 5 s on 8 vCPUs (AMD EPYC).", "PBEsol single points on r²SCAN's structures, in the DFT code, 3 runs (132 atoms): 322 to 955 s each on 16 vCPUs (AMD EPYC 9755, Intel Xeon 6975P-C).", "RPBE search for the perfect crystal's volume, in the DFT code (1 atoms): 5 s on 8 vCPUs (AMD EPYC).", "RPBE single points on r²SCAN's structures, in the DFT code, 3 runs (132 atoms): 487 to 920 s each on 16 vCPUs (AMD EPYC 9755)."]}